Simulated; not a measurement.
{"formula": "Ni4B3", "space_group": "Pnma", "property": "relaxed structure and ground state", "method": {"name": "r²SCAN+rVV10", "program": "dft", "in_general": "The crystal is relaxed with density functional theory in a plane-wave PAW code, using r²SCAN+rVV10, with spin. That is r²SCAN, a meta-GGA functional, with the nonlocal rVV10 term for dispersion forces. DFT starts from a learned potential's guess (PET-MAD or PET-OMat) where that lies near the starting structure, and from the starting structure too where the guess goes far. A few collinear magnetic orders are tried wherever a moment survives, and the relaxation keeps the starting symmetry unless such an order lowers it. All this is at 0 K, for perfectly ordered crystals, without zero-point energy, spin–orbit coupling or a Hubbard U."}, "values": {"volume_Å3_per_atom": 8.15, "density_g_per_cm3": 7.77, "formation_energy_eV_per_atom": -0.292, "cohesive_energy_eV_per_atom": 5.8, "band_gap_eV": 0.0, "magnetic_order": "none"}, "structure": {"cell": {"a": 11.807, "b": 2.976, "c": 6.497}, "sites": [["Ni", "4c", 0.0505, 0.25, 0.2508], ["Ni", "4c", 0.1232, 0.25, 0.6691], ["Ni", "4c", 0.2995, 0.25, 0.8815], ["Ni", "4c", 0.3514, 0.25, 0.4922], ["B", "4c", 0.0254, 0.25, 0.9367], ["B", "4c", 0.2426, 0.25, 0.1847], ["B", "4c", 0.4603, 0.25, 0.9781]], "relaxed_in": "r²SCAN+rVV10", "starting_structure": "a measured one from the Crystallography Open Database", "before_relaxation": {"space_group": "Pnma", "cell": {"a": 11.954, "b": 2.982, "c": 6.568}, "sites": [["Ni", "4c", 0.0503, 0.25, 0.249], ["Ni", "4c", 0.1244, 0.25, 0.6675], ["Ni", "4c", 0.2998, 0.25, 0.8788], ["Ni", "4c", 0.3516, 0.25, 0.4912], ["B", "4c", 0.0315, 0.25, 0.9328], ["B", "4c", 0.2435, 0.25, 0.1792], ["B", "4c", 0.4644, 0.25, 0.9815]]}}, "measured": ["Measured at an unlisted temperature: a = 11.954 Å, b = 2.982 Å and c = 6.568 Å (Acta Chemica Scandinavica, 1967; COD 1510943). The relaxed volume is 2.5% smaller. In the measured cell, the relaxed fractional coordinates put every atom within 0.08 Å of its measured place. One B atom's 2 nearest B in the measured crystal lie at a mean of 1.89 Å, and in the relaxed one the same atoms lie at a mean of 1.80 Å. Either the calculation or the measurement may be at fault, since published coordinates are often much less sure than the cell."], "notes_on_the_results": {"notes": ["Relaxed Ni₄B₃: space group Pnma, 28 atoms in the primitive cell, 8.15 Å³ per atom, 7.77 g/cm³", "Neighbours: Ni1 has 7 B at 2.06 to 2.31 Å and 6 Ni (2 at 2.46, 2 at 2.53 and 2 at 2.59 Å). Ni2 has 6 B at 2.09 to 2.18 Å and 7 Ni (1 at 2.50, 2 at 2.56 and 4 at 2.59 Å). Ni3 has 4 B (1 at 2.00, 2 at 2.02 and 1 at 2.08 Å) and 8 Ni at 2.43 to 2.60 Å. Ni4 has 6 B (3 at 2.11, 2 at 2.24 and 1 at 2.38 Å) and 7 Ni at 2.43 to 2.60 Å. B1 and B3 have 2 B at 1.78 to 1.80 Å (111 to 113° apart) and 7 Ni at 2.00 to 2.17 Å. B2 has 9 Ni at 2.02 to 2.38 Å.", "Formation energy: −0.292 eV per atom, from ferromagnetic fcc Ni (space group Fm-3m) and α-rhombohedral B (space group R-3m).", "Cohesive energy: 5.80 eV per atom, from free atoms. The elements' own are Ni 4.91, B 6.30. The calculated values leave out spin–orbit coupling, which lowers the cohesive energy of this crystal by 0.05 eV per atom, to 5.75. That estimate has only the changes in the elements' own cohesive energies.", "Magnetism: no moments. No lower state came from starting with parallel or opposed spins.", "Band gap (r²SCAN+rVV10): none, so it is a metal. The density of states at the Fermi level, averaged over about 0.1 eV, is 0.39 per eV per atom."]}, "run_times": {"this_calculation": ["The learned potential PET-OMat, first guess at the structure, which DFT may not use (28 atoms): 8 s on 4 vCPUs (Intel Xeon).", "r²SCAN+rVV10 single point (28 atoms, 42 k-points, spin-polarised): 29 s on 4 vCPUs (AMD EPYC).", "r²SCAN+rVV10 single point, 12 runs: from 8 s (28 atoms, 160 k-points, light settings) to 53 s (56 atoms, 80 k-points, spin-polarised, light settings) on 16 vCPUs, summing to 4.5 min.", "r²SCAN+rVV10 relaxation (28 atoms, 168 k-points, 6 steps): 55 s on 16 vCPUs (AMD EPYC).", "r²SCAN+rVV10 single point with band energies (28 atoms, 198 k-points, bands at 190 k-points): 29 s on 16 vCPUs (AMD EPYC).", "Together these used 96 vCPU-minutes."]}}